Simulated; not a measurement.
{"formula": "MgF2", "space_group": "P4_2/mnm", "property": "point defect", "of": {"defect": "interstitial H"}, "method": {"name": "HSE06 supercell at one k-point, with the atoms relaxed from where r²SCAN left them after a search in PBEsol, and corrected for its size, with r²SCAN's changes of energy in a larger supercell of 192 atoms", "program": "VASP 6.6.1, with our DFT code for the band gap and the permittivities, and pydefect 0.10.1 for the correction", "known_error": "Hydrogen's levels were 0.09 eV from measured ones on average in eight semiconductors, though in wide gaps it came out deep where a shallow state is also seen; those tests had no larger supercell and no relaxation in the hybrid."}, "notes": ["Charges from +1 to −1 were calculated, in a supercell of 78 atoms whose images lie 9.7 Å apart. There, at one mean-value k-point, away from Γ, VASP relaxed eleven defect structures with PBEsol, and then, with r²SCAN, the best at each charge that the defect held. A relaxation stops, often at its first step in the second functional, once it is predicted to gain under 4 meV more in the first or 8 meV in the second, and that gain is counted. One that runs out of steps may have up to 50 meV left. The size correction (after Kumagai and Oba) uses a static permittivity of 4.6 to 5.4 by axis.", "Only the nearest neighbours are listed, so longer bonds may be left out.", "The remaining notes are on the crystal's structure and ground state.", "The gap of a halide in r²SCAN is typically 25 to 35% too narrow, by our tests."], "caution": "Some of these results are doubtful; see the notes after them.", "values": {"host_band_gap_eV": 9.47, "stable_charges": [1, -1], "transition_levels": [{"charges": "+1/-1", "above_valence_band_eV": 6.76, "below_conduction_band_eV": 2.71}]}, "structure": {"cell": {"a": 4.622, "c": 3.046}, "sites": [["Mg", "2a", 0, 0, 0], ["F", "4f", 0.3029, 0.3029, 0]], "relaxed_in": "r²SCAN", "starting_structure": "a measured one from the Crystallography Open Database"}, "ground_state": {"method": "r²SCAN", "program": "our DFT code", "energy_above_hull_meV_per_atom": 0, "magnetic_order": "none"}, "notes_on_the_results": {"notes": ["VASP then relaxed the perfect cell and three of the defect's structures in HSE06, on the same lattice. The perfect cell's atoms hardly moved. The valence-band top is the perfect cell's highest level, moved by r²SCAN's step from its k-point to the true top, and the gap of 9.5 eV is HSE06's by our DFT code.", "With r²SCAN, VASP also relaxed the states that are stable or nearly so in a larger supercell, of 192 atoms whose images lie 13.1 Å apart, and corrected them likewise. That changed their energies by −0.03 eV at +1, −0.01 eV at 0 and −0.01 eV at −1. HSE06 wasn't run in that cell, and its energies at those charges are given the same changes.", "As the Fermi level rises through the gap, the defect's charge goes from +1 to −1. (+1/−1) lies 6.76 eV above the valence-band top and 2.71 eV below the conduction-band bottom. It takes more than one electron at once (negative U), and there the charge 0 lies 0.17 eV higher.", "Counting from the valence-band top, the study from r²SCAN's energies, in the same gap, has (+1/−1) at 6.67 eV.", "At a charge of +1, it has 2 F at 1.12 to 1.20 Å. At a charge of −1, it has 3 Mg at 1.97 to 2.22 Å and 4 F at 2.11 to 2.40 Å, and one F atom has moved 0.8 Å away from it.", "The defect's own relaxation in HSE06 gained 0.01 eV at +1, 0.00 eV at 0 and 0.01 eV at −1.", "From H₂ gas at 1000 K and 1 bar, whatever else that would form, H⁺ costs −2.94 eV with the Fermi level at the valence-band top.", "The following capture's numbers are only for information, and aren't settled, since one of its two states isn't counted as stable. At a charge of −1 the defect can capture a hole from the valence-band top, which frees 6.60 eV. The atoms then move, by 4.1 amu^½ Å in mass-weighted distance, and give 3.09 eV to phonons, so the emission peaks at 3.51 eV. Of that relaxation, 0.67 eV is the correction for the cell's size, mostly for the ions' polarisation beyond it. The motion and its forces are only those within the cell. By the forces that set off that motion, the phonons' mean energy is 51 meV, and so the Huang–Rhys factor is 61. That makes the band 0.93 eV wide at half its height in the cold, and 1.07 eV at 300 K. The two states' parabolas cross 1.00 eV up, which is the classical barrier to capture without light. Any error in HSE06's gap passes into these energies. This capture is at the level (0/−1), 6.60 eV above the valence-band top and 2.88 eV below the conduction-band bottom. That isn't among the levels above, since the state at a charge of 0 misses being stable by 0.17 eV where it comes nearest. In that state, with one unpaired electron and 67% of the atoms' spin on one H, it has 6 F at 1.93 to 2.31 Å and 2 Mg at 2.34 Å.", "HSE06 often makes so wide a gap too narrow, by a few tenths of an eV or, in the widest, by over 2 eV, so levels may lie further from one edge or both than is given, and one just inside the true gap may be missed."]}, "run_times": {"this_property": ["Our DFT code, r²SCAN single point (6 atoms, 128 k-points): 5 s on 4 vCPUs (Intel Xeon).", "Our DFT code, HSE06 single point with band energies (6 atoms, 108 k-points, bands at 3 k-points): 8 s on 16 vCPUs (Intel Xeon).", "Our DFT code, r²SCAN single point with band energies (6 atoms, 490 k-points, bands at 4 k-points): 4 s on 4 vCPUs (AMD EPYC 9R45).", "Our DFT code, r²SCAN DFPT Γ-point phonons, permittivity and Born charges with their ground state (6 atoms, 128 k-points, 128-point k-mesh for the density and further k-points of its own for the field's response): 30 s on 4 vCPUs (Intel Xeon).", "pydefect, finite-size charge corrections, 16 runs: 2 to 4 s each on 4 vCPUs (AMD EPYC), summing to 43 s.", "Its runs, timed or not, include those on the perfect crystal, and the semilocal search for the defect's structures."]}}